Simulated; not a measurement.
{"formula": "RbMnInI4", "space_group": "P2_1/m", "property": "relaxed structure and formation energy", "method": {"name": "r²SCAN+U+rVV10 (U = 1.7 eV on Mn)", "program": "our DFT code", "known_error": "On oxides and halides with a U in our tests, it missed measured formation enthalpies by 0.03 eV per atom and volumes by 2% on average. Its competing phases and elements may have used any of our builds. Put on one zero, their energies agreed within 0.13 meV per atom in nine of ten, but about one magnetic run in fifty ended in another state."}, "notes": ["A learned potential took the relaxation's first steps, and DFT finished it. No distortion of lower symmetry was looked for, except any that an order of spins or orbitals brings, so the crystal may be unstable against one.", "The values with spin–orbit coupling rest on a further run, with no atom moved and the spins started along c. All the others leave it out. In our tests on six compounds, our DFT code and VASP differed by 0.01 eV per atom on average in the coupling's effect on the formation energy.", "The hull is built from a list of measured and predicted phases of these elements, in the same method. Most of those were relaxed by a learned potential and then loosely by DFT, which in a few left the potential's cell as it was.", "The energies of the metals with a U, and of O₂, F₂ and Cl₂, each have a shift that is fitted to measured formation enthalpies.", "A label such as I1 counts that element's sites, in the structure's order.", "The formation energy is relative to bcc Rb, Mn's fitted energy, fcc In and solid I₂.", "Our list of phases has no other structure of this formula, so none was compared.", "In our tests on five chlorides and bromides, the gap in r²SCAN with a U was up to 1.5 eV too narrow.", "r²SCAN+U+rVV10 can choose the wrong magnetic order, or give one to a crystal that really has none."], "values": {"formation_energy_eV_per_atom": -0.97, "energy_above_hull_meV_per_atom": 34, "band_gap_eV": 3.11, "gap_is_direct": false, "least_direct_gap_eV": 3.31, "density_g_per_cm3": 4.38, "volume_Å3_per_atom": 41.32, "magnetic_order": "antiferromagnetic", "kind_of_order_is_decided_in_this_method": true, "net_moment_μB_per_formula_unit": 0.0, "formation_energy_with_spin_orbit_eV_per_atom": -0.953, "band_gap_with_spin_orbit_eV": 3.03, "dimensions_of_bonding": 3, "is_polar": false, "nearest_neighbours_Å": {"Mn–I": 2.69, "In–I": 3.46, "Rb–I": 3.6}, "neighbours": {"Rb": "9 I (6 at 3.60 to 3.75 and 3 at 4.22 to 4.43 Å) and 2 Mn at 4.19 and 4.20 Å", "Mn": "4 I (1 at 2.69, 1 at 2.71 and 2 at 2.72 Å) [MnI₄ tetrahedron, angles 98 to 118°]", "In": "6 I (3 at 3.46, 2 at 3.55 and 1 at 3.70 Å) [distorted InI₆ trigonal prism; 2 more I at 4.21 Å]", "I1": "1 Mn at 2.69 Å, 1 In at 3.46 Å and 1 Rb at 3.60 Å", "I2": "1 Mn at 2.71 Å, 4 Rb (1 at 3.70, 2 at 4.22 and 1 at 4.43 Å) and 1 In at 3.70 Å", "I3": "1 Mn at 2.72 Å, 2 In at 3.46 and 3.55 Å and 2 Rb at 3.68 and 3.75 Å"}, "lowest_mixture_of_other_formulas": [{"formula": "Rb2MnI4", "space_group": "P2_1", "share_of_atoms": 0.5, "formation_energy_eV_per_atom": -1.347, "structure_is_by_analogy": true}, {"formula": "InI", "space_group": "Cmcm", "share_of_atoms": 0.286, "formation_energy_eV_per_atom": -0.522, "structure_is_from": "the Materials Project"}, {"formula": "MnI2", "space_group": "P-3m1", "share_of_atoms": 0.214, "formation_energy_eV_per_atom": -0.848, "structure_is_from": "the Materials Project"}], "energy_above_that_mixture_meV_per_atom": 34}, "structure": {"cell": {"a": 7.808, "b": 8.002, "c": 9.773, "beta": 108.66}, "sites": [["Rb", "2e", 0.2092, 0.25, 0.0446], ["Mn", "2e", 0.7767, 0.25, 0.2113], ["In", "2e", 0.2548, 0.25, 0.565], ["I", "2e", 0.5697, 0.25, 0.3842], ["I", "2e", 0.6112, 0.25, 0.9219], ["I", "4f", 0.0183, 0.5062, 0.2827]], "relaxed_in": "r²SCAN+U+rVV10 (U = 1.7 eV on Mn)", "before_relaxation": {"source": "a calculated one from the Alexandria database", "space_group": "P2_1/m", "cell": {"a": 8.009, "b": 8.223, "c": 10.033, "beta": 107.8}, "sites": [["Rb", "2e", 0.2128, 0.25, 0.0443], ["Mn", "2e", 0.7768, 0.25, 0.2119], ["In", "2e", 0.2472, 0.25, 0.5534], ["I", "2e", 0.5684, 0.25, 0.3757], ["I", "2e", 0.6206, 0.25, 0.9348], ["I", "4f", 0.0057, 0.502, 0.2823]]}}, "notes_on_the_results": {"notes": ["Through its 4 I, Mn shares an edge with 1 In, and corners with 4 In. Through its 6 I, In shares edges with 1 Mn and 2 In, and corners with 4 Mn. That count leaves out Rb.", "Occupations of the d shells' natural orbitals, out of 1 for each spin, with U = 1.7 eV on Mn: Mn, majority 1.00 × 4, 0.99 and minority 0.09, 0.08 × 2, 0.04, 0.03.", "The band gap is indirect, from the zone-boundary point k = (0, 0.5, 0.5) to Γ. The least direct gap lies at Γ. Here k is in the reciprocal axes of the conventional cell."]}, "run_times": {"relaxation_and_ground_state": ["The learned potential PET-OMat, first guess at the structure, which DFT may not use (14 atoms): 7 s on 4 vCPUs (AMD EPYC).", "Our DFT code, r²SCAN+U+rVV10 single point, 13 runs (spin-polarised): from 8 s (14 atoms, 24 k-points, light settings) to 30 s (28 atoms, 12 k-points, light settings) on 16 vCPUs (Intel Xeon), summing to 3.1 min.", "Our DFT code, r²SCAN+U+rVV10 relaxation, 3 runs (14 atoms, spin-polarised): from 21 s to 64 s (both of those: 72 k-points, 2 steps) on 16 vCPUs, summing to 2.3 min.", "Our DFT code, r²SCAN+U+rVV10 single point with band energies, 4 runs (14 atoms, spin-polarised): from 18 s (12 k-points, bands at 13 k-points) to 1.7 min (72 k-points, bands at 56 k-points) on 16 vCPUs (Intel Xeon), summing to 4.0 min.", "Our DFT code, r²SCAN+U+rVV10+SOC single point with band energies (14 atoms, 12 k-points, bands at 13 k-points): 46 s on 16 vCPUs (Intel Xeon).", "Together these used 2.7 vCPU-hours."]}}